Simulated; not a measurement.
{"formula": "LiCa2LaSe4", "space_group": "P2/m", "property": "effective masses", "method": {"name": "r²SCAN+rVV10 without spin–orbit coupling or phonons, as the bare bands' conductivity masses, averaged over each edge's carriers at 300 K", "program": "The DFT code and BoltzTraP2 26.3.1", "known_error": "In our tests against HSE06 with spin–orbit coupling, r²SCAN's mean masses were 8% off for the electrons of 12 semiconductors and 13% off for the holes of nine, which were mostly too light."}, "notes": ["A carrier's mass is the harmonic mean over directions.", "The distance to the next band is the least at one k-point, among the states within 0.1 eV of the edge.", "The remaining notes are on the crystal's structure and ground state.", "The gap in r²SCAN+rVV10 is typically 20 to 30% too narrow, by our tests."], "structure": {"cell": {"a": 7.152, "b": 4.234, "c": 7.26, "beta": 108.87}, "sites": [["Li", "1a", 0, 0, 0], ["Ca", "1f", 0, 0.5, 0.5], ["Ca", "1g", 0.5, 0, 0.5], ["La", "1e", 0.5, 0.5, 0], ["Se", "2m", 0.243, 0, 0.7495], ["Se", "2n", 0.2492, 0.5, 0.252]], "relaxed_in": "r²SCAN+rVV10", "starting_structure": "a calculated one from the Alexandria database"}, "values": {"electron_mass_mₑ": 0.48, "electron_masses_by_direction_mₑ": {"along [101]": 0.33, "along b": 0.34, "along [10−1]": 3.8}, "electron_density_of_states_mass_mₑ": 0.72, "effective_density_of_conduction_states_at_300_K_per_cm3": 1.5e+19, "conduction_bottom_at": "Γ", "distance_to_the_next_conduction_band_eV": 1.55, "hole_mass_mₑ": 1.0, "hole_masses_by_direction_mₑ": {"at 9° from the normal to the bc plane": 0.57, "at 9° from c": 1.4, "along b": 2.3}, "hole_density_of_states_mass_mₑ": 1.4, "effective_density_of_valence_states_at_300_K_per_cm3": 4.2e+19, "valence_top_at": "Γ", "distance_to_the_next_valence_band_eV": 0.01}, "ground_state": {"method": "r²SCAN+rVV10", "program": "dft", "energy_above_hull_meV_per_atom": 42, "magnetic_order": "none"}, "run_times": {"this_property": ["r²SCAN+rVV10 single point with band energies, 2 runs (8 atoms, 48 k-points): 18 s (bands at 14 k-points) and 26 s (bands at 78 k-points) on 4 vCPUs (Intel Xeon).", "r²SCAN+rVV10 single point with band energies, 4 runs (8 atoms, 48 k-points): from 8 s (bands at 259 k-points) to 23 s (bands at 320 k-points) on 16 vCPUs (Intel Xeon), summing to 55 s.", "BoltzTraP2, band interpolation and Boltzmann transport (8 atoms, 5 bands, 606 irreducible k-points): 35 s on 4 vCPUs (AMD EPYC).", "Together these used 20 vCPU-minutes."]}}